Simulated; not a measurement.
{"title": "On fluorinated α-Al₂O₃(0001), with 15.3 F per nm², HI hands one I to one Al atom, and leaves with one of the surface's halogen atoms", "sort": "barrier of a ligand exchange", "process": "A model of a step in thermal atomic layer etching. Materials and reagents are varied systematically, so this pair needn't be a known or workable etch.", "equation": "F* + HI → I* + HF", "notation": "A star marks what is bound to the surface. Each gas is the one written molecule, though some would condense or form dimers, as those of Al and Ga do strongly.", "surface": "fluorinated α-Al₂O₃(0001), with 15.3 F per nm². The reacting atom is one of the top Al atoms, chosen for its bonds to F. It starts with 3 O and 3 F as neighbours, of which no F is terminal. Only paths that hand the ligand to that atom were searched.", "series": [{"series": "On fluorides and fluorinated surfaces, HI hands one I to a metal atom, and leaves with one of the surface's halogen atoms", "what_changes": "the surface", "here": "fluorinated α-Al₂O₃(0001), with 15.3 F per nm²"}, {"series": "On surfaces of Al₂O₃ that end in a halide, HI hands one I to a metal atom, and leaves with one of the surface's halogen atoms", "what_changes": "the face or the site", "here": "fluorinated α-Al₂O₃(0001), with 15.3 F per nm²"}, {"series": "On fluorinated α-Al₂O₃(0001), with 15.3 F per nm², a reagent hands one I to one Al atom, and leaves with one of the surface's halogen atoms", "what_changes": "the reagent", "here": "HI"}, {"series": "On fluorinated α-Al₂O₃(0001), with 15.3 F per nm², HL hands one L to one Al atom, and leaves with one of the surface's halogen atoms", "what_changes": "the ligand L", "here": "I"}], "method": {"slab": "The slab was cut from the bulk crystal, with 4 Al–O₃–Al layers, of which the lowest is held. Each outer Al and its three O were replaced by three F. Its back has the same ending, which is held too. For this record DFT relaxed all but the 28 held atoms of the slab's 126 (Al₄₂O₄₂F₄₂), in a periodic cell of 12.58 by 12.58 Å at 120° (1.37 nm²) that is 22.5 Å high.", "dft": "Plane-wave PAW DFT, with a cutoff of 570 eV (around which the plane waves fade out), the Γ point alone, Gaussian smearing of 0.02 eV and a dipole correction. Each gas is one molecule in a box, at the same cutoff. Structures were converged on r²SCAN+rVV10's own forces, to 0.03 eV/Å unless a doubt says otherwise, by our optimiser, in which a learned potential only chooses the next point. Each energy is then a single point with a search for lower electronic states, magnetic ones included. The values in HSE06-D3(BJ), rev-vdW-DF2, RPBE and ωB97M-V are such single points on r²SCAN+rVV10's structures, and not those methods' own minima or saddles. RPBE has no dispersion term, so can put a state that dispersion binds, as it does a large adsorbed molecule, far too high.", "search": "Paths were searched with the potential PET-MAD (PET-MAD-S 1.6, learned from r²SCAN without spin), with D3(BJ) added. From 16 choices of reacting atoms it relaxed 160 poses with the bonds half made, tried to climb from 14 of them to saddles, and drove the bonds from 20 other starts, and found 33 paths, repeats included. The choices were of these sorts: H goes to a bridging F of the same Al atom; H goes to a bridging F that isn't bonded to that Al atom. One of the lowest paths was then tried in DFT. Each saddle has a negative curvature in DFT, and was followed down on both sides. A lower path, or another reaction altogether, may exist. Any barrier between the gas and the path's start wasn't searched for in DFT. Where a path's products lie above its saddle, it was ranked mostly by their energy in the potential. The potential also searched for deeper bound states, from about 30 starts in which the ligand had already passed. By the potential, none was deep enough for its rise to the products to exceed the path's largest.", "zero_point_terms": "They are harmonic, from the vibrations of 14 atoms at and around the reacting bonds, with all the others held.", "warnings": "The optimiser's points go through the program's interface for dynamics, which can warn of a trajectory's energy whenever the search jumps to an unrelated structure. A real change of electronic state at a given structure shows against its single point, and is then listed as a doubt."}, "known_errors": ["This sort missed our check against the temperatures at which chlorosilanes begin to exchange Cl for F on fluoride powders, which tests only an order. Over 14 cases, the path's highest point over the free reagent in r²SCAN+rVV10 put 16 of 22 like pairs (73%) in the measured order, where the mark was 75% and chance gives 50%. No other reagent or sort of surface was tested. Si(CH₃)₄, which doesn't react, lay above SiCl₄ on 5 of the 5 fluorides that have both values, where the mark was 5 of 6. No single step's measured barrier was found.", "A search with twice the effort and another seed led DFT to a highest saddle or a product over 0.1 eV lower in 8 of 28 repeated cases (by up to 1.19 eV), and to another sort of outcome in 3. On bare oxides alone, it found a lower one in 4 of 7. A finer k-mesh changed 14 cases' energies by 0.003 eV on average (0.4% of their mean size), and by at most 0.01.", "Molecules and crystals passed our check of the changes between like cases, against measured or tabulated enthalpies, which include the vibrations that these energies lack. r²SCAN+rVV10's mean errors, with their shares of the enthalpies' mean size, were 0.17 eV (5%) for 19 sublimations of halides, 0.10 eV (9%) for 13 gaseous dimers and adducts, 0.31 eV (33%) for 9 gas reactions that each exchange two to four F for Cl (half of it from InF₃ alone) and 0.33 eV (35%) for 4 reactions that form gaseous acetylacetonates. In the first two groups its values mostly lie above the enthalpies. On r²SCAN+rVV10's structures the four shares were 4, 8, 50 and 52% in HSE06-D3(BJ); 11, 10, 39 and 46% in rev-vdW-DF2; 43, 42, 41 and 53% in RPBE; 4, 5, 35 and 24% in ωB97M-V.", "Energies are electronic ones, extrapolated to no smearing, with no zero-point, thermal or entropy terms and no spin–orbit coupling. They hold for this slab and coverage, and the slab's size wasn't varied for this case."], "doubts": ["Its metal atoms are sixfold, under a closed layer of bridging F, so it's probably far less reactive than a rough fluorinated surface.", "Some of these results are doubtful; see the notes after them."], "reacting_bonds": {"site_and_mechanism": "H goes to a bridging F of the same Al atom", "bonds_to_form": ["I128–Al104", "H127–F116"], "bonds_to_break": ["H127–I128"], "bonds_free_to_break_or_stay": ["F116–Al96", "F116–Al104"]}, "outcome": "One saddle was found on the path.", "values": [{"quantity": "barrier", "definition": "The energy of the saddle less that of the path's start.", "eV": {"r²SCAN+rVV10": 3.66, "HSE06-D3(BJ)": 3.54, "rev-vdW-DF2": 3.59, "RPBE": 3.84, "ωB97M-V": 3.71}, "agreement": "The slab's 4 methods with dispersion span 0.17 eV, or 5% of r²SCAN+rVV10's value.", "zero_point_term_to_add_eV": {"r²SCAN+rVV10": 0.06}}, {"quantity": "saddle's energy from the gas", "definition": "The energy of the saddle less that of the reactants apart. It's negative where the saddle lies below the gas's level.", "eV": {"r²SCAN+rVV10": 3.5, "HSE06-D3(BJ)": 3.3, "rev-vdW-DF2": 3.45, "RPBE": 3.91, "ωB97M-V": 3.54}, "agreement": "The slab's 4 methods with dispersion agree on the sign, and span 0.24 eV, or 7% of r²SCAN+rVV10's value. RPBE, without dispersion, has the same sign as r²SCAN+rVV10.", "zero_point_term_to_add_eV": {"r²SCAN+rVV10": 0.08}}, {"quantity": "reverse barrier", "definition": "The energy of the saddle less that of intermediate 2.", "eV": {"r²SCAN+rVV10": 1.81, "HSE06-D3(BJ)": 1.94, "rev-vdW-DF2": 1.77, "RPBE": 1.84, "ωB97M-V": 1.94}, "agreement": "The slab's 4 methods with dispersion span 0.17 eV, or 9% of r²SCAN+rVV10's value.", "zero_point_term_to_add_eV": {"r²SCAN+rVV10": -0.01}}, {"quantity": "largest rise", "definition": "Each method's own largest rise from one state to a later one, between the reactants and the products, among the states that it calculated. In r²SCAN+rVV10 it's from the path's start to the saddle.", "eV": {"r²SCAN+rVV10": 3.66, "HSE06-D3(BJ)": 3.54, "rev-vdW-DF2": 3.59, "RPBE": 3.91, "ωB97M-V": 3.71}, "agreement": "The slab's 4 methods with dispersion span 0.17 eV, or 5% of r²SCAN+rVV10's value.", "zero_point_term_to_add_eV": {"r²SCAN+rVV10": 0.06}}, {"quantity": "adsorption energy", "definition": "The energy of the path's start less that of the reactants apart. It's negative where the gas binds, before it reacts. Only places near the reacting sites were searched.", "eV": {"r²SCAN+rVV10": -0.16, "HSE06-D3(BJ)": -0.24, "rev-vdW-DF2": -0.14, "RPBE": 0.08}, "zero_point_term_to_add_eV": {"r²SCAN+rVV10": 0.02}}, {"quantity": "reaction energy", "definition": "The energy of the products apart less that of the reactants apart. It's negative where the step releases energy. The surface after was relaxed from this path's end, and may not be in its lowest form.", "eV": {"r²SCAN+rVV10": 1.92, "HSE06-D3(BJ)": 1.54, "rev-vdW-DF2": 1.84, "RPBE": 2.09, "ωB97M-V": 1.78}, "agreement": "The slab's 4 methods with dispersion agree on the sign, and span 0.38 eV, or 20% of r²SCAN+rVV10's value. RPBE, without dispersion, has the same sign as r²SCAN+rVV10.", "zero_point_term_to_add_eV": {"r²SCAN+rVV10": 0.04}}, {"quantity": "reaction energy before anything leaves", "definition": "The energy of the path's end less that of the reactants apart.", "eV": {"r²SCAN+rVV10": 1.75, "HSE06-D3(BJ)": 1.43, "rev-vdW-DF2": 1.74, "RPBE": 2.15, "ωB97M-V": 1.65}, "agreement": "The slab's 4 methods with dispersion agree on the sign, and span 0.32 eV, or 18% of r²SCAN+rVV10's value. RPBE, without dispersion, has the same sign as r²SCAN+rVV10.", "zero_point_term_to_add_eV": {"r²SCAN+rVV10": 0.07}}, {"quantity": "desorption energy of what leaves", "definition": "The energy of the products apart less that of the path's end. It includes the surface's relaxation afterwards, and no barrier to it was searched for.", "eV": {"HSE06-D3(BJ)": 0.11, "rev-vdW-DF2": 0.11, "RPBE": -0.06, "ωB97M-V": 0.13}, "zero_point_term_to_add_eV": {"r²SCAN+rVV10": -0.04}}], "rate_constants": {"about": "log₁₀ of rates in s⁻¹ over one saddle at one site, by harmonic transition-state theory. Each takes its method's energies, and r²SCAN+rVV10's quantum vibrations of the atoms that the zero-point terms cover, with those under 50 cm⁻¹ raised to that. The spread is that of the methods with dispersion. It isn't the whole error, since tunnelling, other paths, anharmonic motion and the other atoms' entropy are left out. None is given where a barrier is too low for the theory, or from a molecule that the method binds by under 3kT. They haven't been checked against measurements, and aren't rates of growth or etching.", "tables": [{"of": "From the gas over the saddle. It's for a free site and an ideal gas at 1 Torr, and holds while adsorbed molecules mostly desorb again. None is given where they would mostly fill the site.", "rates": [{"celsius": 150, "log10_per_second": {"r²SCAN+rVV10": -40.0, "HSE06-D3(BJ)": -37.6, "rev-vdW-DF2": -39.3, "RPBE": -44.9, "ωB97M-V": -40.4}, "spread_in_decades": 2.8}, {"celsius": 250, "log10_per_second": {"r²SCAN+rVV10": -31.7, "HSE06-D3(BJ)": -29.8, "rev-vdW-DF2": -31.2, "RPBE": -35.7, "ωB97M-V": -32.1}, "spread_in_decades": 2.3}, {"celsius": 350, "log10_per_second": {"r²SCAN+rVV10": -26.1, "HSE06-D3(BJ)": -24.5, "rev-vdW-DF2": -25.7, "RPBE": -29.4, "ωB97M-V": -26.4}, "spread_in_decades": 1.9}]}, {"of": "From the path's start over the saddle. The molecule can desorb instead, so this doesn't rank gases by how readily they react.", "rates": [{"celsius": 150, "log10_per_second": {"r²SCAN+rVV10": -32.1, "HSE06-D3(BJ)": -30.7, "rev-vdW-DF2": -31.2, "RPBE": null, "ωB97M-V": -32.7}, "spread_in_decades": 2.0}, {"celsius": 250, "log10_per_second": {"r²SCAN+rVV10": -23.6, "HSE06-D3(BJ)": -22.5, "rev-vdW-DF2": null, "RPBE": null, "ωB97M-V": -24.1}}, {"celsius": 350, "log10_per_second": {"r²SCAN+rVV10": null, "HSE06-D3(BJ)": -16.9, "rev-vdW-DF2": null, "RPBE": null, "ωB97M-V": null}}]}, {"of": "Backwards from intermediate 2 over the saddle. The molecule can desorb instead, so this doesn't rank gases by how readily they react.", "rates": [{"celsius": 150, "log10_per_second": {"r²SCAN+rVV10": -9.6, "HSE06-D3(BJ)": -11.1, "rev-vdW-DF2": -9.2, "RPBE": null, "ωB97M-V": -11.2}, "spread_in_decades": 2.0}, {"celsius": 250, "log10_per_second": {"r²SCAN+rVV10": -5.5, "HSE06-D3(BJ)": null, "rev-vdW-DF2": null, "RPBE": null, "ωB97M-V": null}}, {"celsius": 350, "log10_per_second": {"r²SCAN+rVV10": -2.8, "HSE06-D3(BJ)": null, "rev-vdW-DF2": null, "RPBE": null, "ωB97M-V": null}}]}]}, "notes": ["Where two minima follow each other on the path, the saddle between them wasn't located. They can differ in conformation or in bonding."], "states": {"about": "All of these are r²SCAN+rVV10's, unless a key names another method. An atom's number is its place in the cell, and a bonded neighbour is any atom within about 1.3 times the sum of the covalent radii, which at a saddle can be a mere contact. Energies count from the surface before the step, with any arriving gas far away. An imaginary wavenumber is from DFT's curvature along a direction that the optimiser's model gave, so its size is a lower limit. Stiff vibrations are the harmonic ones above 1300 cm⁻¹, of the atoms around the reacting bonds alone. A slab's gap and edges are those of the whole thin slab at its k-points, surface states and underside included, so they aren't the material's own. Where a molecule has no bound empty level, its LUMO is a state of its box. The dipole is the whole cell's, and is positive where its positive end is on top.", "in_order": [{"state": "the surface before the step", "is": "a minimum", "lengths_Å": {"F116–Al96": 1.84, "F116–Al104": 1.76}, "bonded_neighbours_Å": {"Al96": "F122 1.84, F115 1.84, F116 1.84, O74 1.88, O78 1.88, O83 1.88", "Al104": "F113 1.76, F116 1.76, F120 1.76, O79 1.92, O74 1.92, O73 1.92", "F116": "Al104 1.76, Al96 1.84"}, "bader_charges_e": {"Al96": 2.62, "Al104": 2.62, "F116": -0.89}, "gap_eV": {"r²SCAN+rVV10": 7.71, "HSE06-D3(BJ)": 8.7}, "band_edges_from_the_vacuum_eV": {"r²SCAN+rVV10": {"highest_filled": -9.32, "lowest_empty": -1.61}, "HSE06-D3(BJ)": {"highest_filled": -10.19, "lowest_empty": -1.5}}, "dipole_e_Å": -0.04}, {"state": "the arriving gas", "is": "a molecule of HI", "lengths_Å": {"H127–I128": 1.61}, "stiff_vibrations_per_cm": [2320], "bonded_neighbours_Å": {"H127": "I128 1.61", "I128": "H127 1.61"}, "bader_charges_e": {"H127": -0.06, "I128": 0.06}, "homo_lumo_gap_eV": {"r²SCAN+rVV10": 5.61, "HSE06-D3(BJ)": 6.19}}, {"state": "the path's start", "is": "a minimum", "energy_eV": -0.16, "lengths_Å": {"I128–Al104": 4.74, "H127–F116": 3.82, "H127–I128": 1.61, "F116–Al96": 1.84, "F116–Al104": 1.76}, "stiff_vibrations_per_cm": [2323], "bonded_neighbours_Å": {"Al96": "F116 1.84, F115 1.84, F122 1.85, O83 1.88, O74 1.88, O78 1.89", "Al104": "F116 1.76, F120 1.76, F113 1.76, O79 1.92, O74 1.92, O73 1.92", "F116": "Al104 1.76, Al96 1.84", "H127": "I128 1.61", "I128": "H127 1.61"}, "bader_charges_e": {"Al96": 2.62, "Al104": 2.62, "F116": -0.89, "H127": -0.04, "I128": 0.05, "sum over the atoms from the gas": 0.02}, "gap_eV": {"r²SCAN+rVV10": 5.29, "HSE06-D3(BJ)": 5.88}, "dipole_e_Å": -0.14}, {"state": "intermediate 1", "is": "a minimum", "energy_eV": -0.15, "lengths_Å": {"I128–Al104": 4.33, "H127–F116": 2.93, "H127–I128": 1.61, "F116–Al96": 1.84, "F116–Al104": 1.76}}, {"state": "the saddle", "is": "a saddle", "energy_eV": 3.5, "lengths_Å": {"I128–Al104": 2.87, "H127–F116": 0.96, "H127–I128": 2.09, "F116–Al96": 3.31, "F116–Al104": 3.16}, "angles_deg": {"H127–I128–Al104": 76, "F116–Al104–I128": 58, "I128–H127–F116": 146, "Al96–F116–H127": 102, "Al104–F116–H127": 78}, "imaginary_wavenumber_per_cm": 132, "stiff_vibrations_per_cm": [3216], "bonded_neighbours_Å": {"Al96": "O78 1.80, O74 1.83, O83 1.85, F115 1.82, F122 1.83", "Al104": "F120 1.76, F113 1.76, O73 1.99, O74 1.99, O79 2.07, I128 2.87", "F116": "H127 0.96", "H127": "F116 0.96, I128 2.09", "I128": "H127 2.09, Al104 2.87"}, "bader_charges_e": {"Al96": 2.6, "Al104": 2.52, "F116": -0.77, "H127": 0.66, "I128": -0.6}, "gap_eV": {"r²SCAN+rVV10": 3.41, "HSE06-D3(BJ)": 4.05}, "dipole_e_Å": -0.43}, {"state": "intermediate 2", "is": "a minimum", "energy_eV": 1.69, "lengths_Å": {"I128–Al104": 2.62, "H127–F116": 0.93, "H127–I128": 2.61, "F116–Al96": 5.82, "F116–Al104": 5.21}, "stiff_vibrations_per_cm": [3848], "bonded_neighbours_Å": {"Al96": "F122 1.84, F115 1.84, O78 1.85, O74 1.86, O83 1.87, I128 2.99", "Al104": "F113 1.77, F120 1.78, O79 1.94, O73 1.94, O74 1.95, I128 2.62", "F116": "H127 0.93", "H127": "F116 0.93", "I128": "Al104 2.62, Al96 2.99"}, "bader_charges_e": {"Al96": 2.59, "Al104": 2.57, "F116": -0.74, "H127": 0.7, "I128": -0.67}, "gap_eV": {"r²SCAN+rVV10": 5.45, "HSE06-D3(BJ)": 6.07}, "dipole_e_Å": -0.33, "other_bonds_since_the_reactants": "Al96–I128 formed"}, {"state": "the path's end", "is": "a minimum", "energy_eV": 1.75, "lengths_Å": {"I128–Al104": 2.62, "H127–F116": 0.93, "H127–I128": 2.61, "F116–Al96": 4.42, "F116–Al104": 5.81}, "stiff_vibrations_per_cm": [3905], "bonded_neighbours_Å": {"Al96": "F115 1.84, F122 1.84, O78 1.85, O74 1.86, O83 1.87, I128 3.02", "Al104": "F113 1.76, F120 1.78, O79 1.94, O73 1.94, O74 1.94, I128 2.62", "F116": "H127 0.93", "H127": "F116 0.93", "I128": "Al104 2.62, Al96 3.02"}, "bader_charges_e": {"Al96": 2.59, "Al104": 2.57, "F116": -0.73, "H127": 0.7, "I128": -0.68}, "gap_eV": {"r²SCAN+rVV10": 5.27, "HSE06-D3(BJ)": 5.88}, "dipole_e_Å": -0.24, "other_bonds_since_the_reactants": "Al96–I128 formed"}, {"state": "the surface after the step", "is": "a minimum", "lengths_Å": {"I128–Al104": 2.59}, "bonded_neighbours_Å": {"Al96": "F122 1.84, F115 1.85, O78 1.86, O74 1.87, O83 1.88, I128 2.92", "Al104": "F113 1.77, F120 1.78, O79 1.94, O73 1.95, O74 1.95, I128 2.59", "I128": "Al104 2.59, Al96 2.92"}, "bader_charges_e": {"Al96": 2.58, "Al104": 2.57, "I128": -0.69}, "gap_eV": {"r²SCAN+rVV10": 5.24, "HSE06-D3(BJ)": 5.86}, "band_edges_from_the_vacuum_eV": {"r²SCAN+rVV10": {"highest_filled": -6.99, "lowest_empty": -1.74}, "HSE06-D3(BJ)": {"highest_filled": -7.48, "lowest_empty": -1.61}}, "dipole_e_Å": -0.1, "other_bonds_since_the_reactants": "Al96–I128 formed"}, {"state": "the leaving gas", "is": "a molecule of HF", "lengths_Å": {"H127–F116": 0.92}, "stiff_vibrations_per_cm": [4093], "bonded_neighbours_Å": {"F116": "H127 0.92", "H127": "F116 0.92"}, "bader_charges_e": {"F116": -0.72, "H127": 0.72}, "homo_lumo_gap_eV": {"r²SCAN+rVV10": 9.74, "HSE06-D3(BJ)": 10.74}}]}, "structures": {"about": "Positions in Å of the reacting groups and the atoms that hold them, with the vacuum along +z. The minima and saddles are r²SCAN+rVV10's. The slab is periodic in its plane, so two bonded atoms may be printed a cell apart.", "the path's start": "O73 7.40 11.85 10.24; O74 6.57 9.45 10.24; O78 5.80 6.71 10.24; O79 4.90 11.37 10.24; O83 3.81 8.74 10.24; Al96 5.39 8.30 11.16; Al104 6.29 10.89 11.48; F113 7.81 10.57 12.30; F115 4.21 7.46 12.31; F116 5.26 9.74 12.31; F120 5.80 12.36 12.31; F122 6.71 7.69 12.31; H127 8.41 8.77 14.24; I128 7.67 9.10 15.64", "the saddle": "O73 7.41 11.86 10.26; O74 6.53 9.45 10.39; O78 5.80 6.66 10.20; O79 4.91 11.34 10.36; O83 3.81 8.75 10.26; Al96 5.38 8.19 11.05; Al104 6.41 10.93 11.71; F113 8.06 10.51 12.16; F115 4.23 7.55 12.31; F116 3.81 10.07 13.28; F120 5.86 12.49 12.30; F122 6.65 7.68 12.27; H127 4.46 10.12 13.98; I128 6.49 10.13 14.47", "the path's end": "O73 7.41 11.85 10.23; O74 6.54 9.45 10.34; O78 5.81 6.68 10.22; O79 4.90 11.36 10.30; O83 3.82 8.74 10.28; Al96 5.39 8.22 11.14; Al104 6.32 10.95 11.55; F113 7.88 10.60 12.30; F115 4.22 7.34 12.24; F116 2.81 7.51 14.66; F120 5.90 12.53 12.23; F122 6.71 7.65 12.29; H127 3.56 8.04 14.60; I128 5.13 9.90 13.64"}, "notes_on_the_results": {"doubts": ["The highest saddle lies 1.6 eV above the top of the potential's best path. Either the potential is that far off here, or DFT has lost a lower route.", "The potential also found a route to the products apart with no saddle, whose top it puts at +1.9 eV, so the gas may be able to leave without crossing this one."]}, "run_times": ["search for a molecule's low forms with the learned potential OrbMol-v2, 2 runs (2 atoms): 9 to 16 s each on 8 vCPUs (AMD EPYC).", "search for the step's paths with the learned potential PET-MAD and D3(BJ) (128 atoms): 2,069 s on 16 vCPUs (AMD EPYC).", "r²SCAN+rVV10 relaxation, with the learned potential PET-MAD choosing the steps, 5 runs (126 to 128 atoms): 30 to 108 s each on 16 vCPUs (AMD EPYC, Intel Xeon).", "r²SCAN+rVV10 single point, with a search for lower electronic states, 10 runs (126 to 128 atoms): 41 to 144 s each on 16 vCPUs (AMD EPYC, Intel Xeon).", "r²SCAN+rVV10 relaxation of a molecule in the DFT code, with the learned potential PET-MAD choosing the steps, 3 runs (2 atoms): 15 to 21 s each on 8 vCPUs (AMD EPYC, Intel Xeon).", "r²SCAN+rVV10 single point of a molecule in the DFT code, with a search for lower electronic states, 5 runs (2 atoms): 14 to 56 s each on 8 vCPUs (AMD EPYC, Intel Xeon).", "r²SCAN+rVV10 search for saddles and their ends in the DFT code, with the learned potential PET-MAD choosing the steps (128 atoms): 3,336 s on 16 vCPUs (AMD EPYC).", "rev-vdW-DF2 single point of a molecule in the DFT code, with a search for lower electronic states, 4 runs (2 atoms): 14 to 21 s each on 8 vCPUs (AMD EPYC).", "RPBE single point of a molecule in the DFT code, with a search for lower electronic states, 4 runs (2 atoms): 8 to 11 s each on 8 vCPUs (AMD EPYC).", "HSE06-D3(BJ) single point of a molecule in the DFT code, with a search for lower electronic states, 4 runs (2 atoms): 13 to 23 s each on 8 vCPUs (AMD EPYC, Intel Xeon).", "ωB97M-V single point of a molecule in the DFT code, with a search for lower electronic states, 4 runs (2 atoms): 36 to 90 s each on 8 vCPUs (AMD EPYC).", "rev-vdW-DF2 single point, with a search for lower electronic states, 4 runs (126 to 128 atoms): 29 to 78 s each on 16 vCPUs (AMD EPYC, Intel Xeon).", "RPBE single point, with a search for lower electronic states, 4 runs (126 to 128 atoms): 22 to 51 s each on 16 vCPUs (AMD EPYC, Intel Xeon).", "HSE06-D3(BJ) single point, with a search for lower electronic states, 2 runs (126 atoms): 12 to 16 s each on one H200.", "ωB97M-V single point, with a search for lower electronic states (126 atoms): 22 s on one H100.", "rev-vdW-DF2 single points on 4 structures in the DFT code, with a search for lower electronic states (128 atoms): 474 s on 16 vCPUs (Intel Xeon).", "RPBE single points on 4 structures in the DFT code, with a search for lower electronic states (128 atoms): 107 s on 16 vCPUs (AMD EPYC).", "HSE06-D3(BJ) single points on 4 structures in the DFT code, with a search for lower electronic states (128 atoms): 955 s on 16 vCPUs (AMD EPYC).", "ωB97M-V single points on 4 structures in the DFT code, with a search for lower electronic states (128 atoms): 3,568 s on 16 vCPUs (Intel Xeon).", "r²SCAN+rVV10 force constants by finite differences in the DFT code, 6 runs (126 to 128 atoms): 645 to 1,430 s each on 16 vCPUs (AMD EPYC, Intel Xeon).", "r²SCAN+rVV10 force constants by finite differences in the DFT code, 2 runs (2 atoms): 35 to 41 s each on 8 vCPUs (AMD EPYC).", "HSE06-D3(BJ) single point, with a search for lower electronic states, 2 runs (126 to 128 atoms): 279 to 341 s each on 16 vCPUs (Intel Xeon).", "ωB97M-V single point, with a search for lower electronic states, 2 runs (126 to 128 atoms): 638 to 1,101 s each on 16 vCPUs (AMD EPYC, Intel Xeon).", "search for bound states with the learned potential PET-MAD and D3(BJ) (128 atoms): 245 s on 16 vCPUs (Intel Xeon).", "ωB97M-V single point, with a search for lower electronic states (126 atoms): 25 s on one H200.", "search for low forms with the learned potential PET-MAD and D3(BJ) (126 atoms): 956 s on 16 vCPUs (Intel Xeon).", "r²SCAN+rVV10 relaxation of a molecule in the DFT code, with the learned potential OrbMol-v2 choosing the steps, 2 runs (2 atoms): 12 s each on 16 vCPUs (AMD EPYC)."]}